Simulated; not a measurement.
{"formula": "Ca4Pd3Si", "space_group": "Pmm2", "property": "relaxed structure and formation energy", "method": {"name": "r²SCAN", "program": "dft", "known_error": "On alloys and other crystals with few anions or none in our tests, it missed measured formation enthalpies by 0.05 eV per atom and volumes by 1.5% on average. Its competing phases and elements may have used any of our builds. Put on one zero, their energies agreed within 0.13 meV per atom in nine of ten, but about one magnetic run in fifty ended in another state."}, "notes": ["A learned potential took the relaxation's first steps, and DFT finished it. No distortion of lower symmetry was looked for, except any that an order of spins or orbitals brings, so the crystal may be unstable against one.", "The hull is built from a list of measured and predicted phases of these elements, in the same method. Most of those were relaxed by a learned potential and then loosely by DFT, which in a few left the potential's cell as it was.", "In our tests the cohesive energies of 22 transition metals missed by 0.4 eV per atom on average, and a compound carries its elements' errors in proportion.", "The states at the Fermi level are averaged over about 0.1 eV.", "A label such as Ca1 counts that element's sites, in the structure's order.", "The formation energy is relative to fcc Ca, fcc Pd (ferromagnetic in r²SCAN, unlike the real metal; the moments lower that metal by about 10 meV per Pd atom) and diamond Si.", "Our list of phases has no other structure of this formula, so none was compared."], "values": {"formation_energy_eV_per_atom": -0.648, "energy_above_hull_meV_per_atom": 80, "cohesive_energy_eV_per_atom": 3.81, "band_gap_eV": 0.0, "states_at_fermi_level_per_eV_per_atom": 0.45, "unenhanced_sommerfeld_coefficient_mJ_per_K2_per_mol_of_atoms": 1.06, "density_g_per_cm3": 4.36, "volume_Å3_per_atom": 24.15, "magnetic_order": "none", "dimensions_of_bonding": 3, "is_polar": true, "nearest_neighbours_Å": {"Pd–Si": 2.4, "Pd–Pd": 2.72, "Ca–Pd": 2.97}, "neighbours": {"Ca1": "3 Pd (2 at 2.98 and 1 at 2.99 Å), 4 Si at 3.15 Å and 6 Ca (4 at 3.79 and 2 at 3.83 Å)", "Ca2": "5 Pd (1 at 2.97 and 4 at 3.17 Å), 2 Si at 3.01 Å and 6 Ca (4 at 3.80 and 2 at 3.83 Å)", "Ca3": "7 Pd (4 at 3.05, 2 at 3.11 and 1 at 3.42 Å) and 6 Ca (2 at 3.65 and 4 at 3.80 Å)", "Ca4": "6 Pd (4 at 3.06 and 2 at 3.14 Å), 1 Si at 3.34 Å and 6 Ca (2 at 3.65 and 4 at 3.79 Å)", "Pd1 and Pd2": "2 Pd at 2.72 Å and 7 Ca at 2.97 to 3.14 Å", "Pd3": "2 Si at 2.40 Å (125° apart) and 7 Ca (2 at 2.98, 4 at 3.17 and 1 at 3.42 Å)", "Si": "2 Pd at 2.40 Å (125° apart) and 7 Ca (2 at 3.01, 4 at 3.15 and 1 at 3.34 Å)"}, "lowest_mixture_of_other_formulas": [{"formula": "Ca10Pd7Si3", "space_group": "P6_3/mcm", "share_of_atoms": 0.5, "formation_energy_eV_per_atom": -0.73, "structure_is_by_analogy": true}, {"formula": "Ca3Pd2", "space_group": "R-3", "share_of_atoms": 0.25, "formation_energy_eV_per_atom": -0.621, "structure_is_from": "the Materials Project"}, {"formula": "Ca2Pd2Si", "space_group": "Fdd2", "share_of_atoms": 0.25, "formation_energy_eV_per_atom": -0.829, "structure_is_by_analogy": true}], "energy_above_that_mixture_meV_per_atom": 80}, "structure": {"cell": {"a": 4.187, "b": 4.264, "c": 10.823}, "sites": [["Ca", "1a", 0, 0, 0], ["Ca", "1b", 0, 0.5, 0.2937], ["Ca", "1c", 0.5, 0, 0.5111], ["Ca", "1d", 0.5, 0.5, 0.7845], ["Pd", "1a", 0, 0, 0.724], ["Pd", "1b", 0, 0.5, 0.5679], ["Pd", "1c", 0.5, 0, 0.1954], ["Si", "1d", 0.5, 0.5, 0.0934]], "relaxed_in": "r²SCAN", "before_relaxation": {"source": "a guess, made by putting other elements into a known structure and scaling its cell", "space_group": "Pmm2", "cell": {"a": 4.206, "b": 4.309, "c": 10.842}, "sites": [["Ca", "1a", 0, 0, 0], ["Ca", "1b", 0, 0.5, 0.2894], ["Ca", "1c", 0.5, 0, 0.5087], ["Ca", "1d", 0.5, 0.5, 0.7798], ["Pd", "1a", 0, 0, 0.7161], ["Pd", "1b", 0, 0.5, 0.5703], ["Pd", "1c", 0.5, 0, 0.1925], ["Si", "1d", 0.5, 0.5, 0.0907]]}}, "notes_on_the_results": {"notes": ["No lower state came from starting with parallel spins."]}, "run_times": {"relaxation_and_ground_state": ["The learned potential PET-MAD, first guess at the structure, which DFT may not use (8 atoms): 11 s on 4 vCPUs (AMD EPYC).", "r²SCAN single point, 5 runs (8 atoms): from 15 s (160 k-points, light settings) to 33 s (432 k-points) on 4 vCPUs (AMD EPYC), summing to 2.0 min.", "r²SCAN relaxation (8 atoms, 196 k-points, 5 steps): 14 s on 16 vCPUs (AMD EPYC).", "r²SCAN single point with band energies (8 atoms, 240 k-points, bands at 203 k-points): 13 s on 16 vCPUs (AMD EPYC).", "Together these used 16 vCPU-minutes."]}}